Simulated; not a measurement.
{"formula": "Sr3Pt3Ga", "space_group": "C2/m", "property": "orbital make-up of the electronic states", "method": {"name": "r²SCAN, with Löwdin's projections of the states", "program": "our DFT code", "known_error": "In our tests on 61 crystals, our DFT code and VASP agreed within 0.05 eV on a centre and 1 point on a share nine times in ten, but another choice of orbitals often changes a share by 10 to 60% of itself, and typically moves a centre by 0.1 eV, or by 0.3 for an early metal's d and 0.7 for a metal's p."}, "notes": ["Our DFT code projects the states on free atoms' orbitals, made orthogonal by Löwdin's method, and our own script averages over energy, so counts and shares are approximate.", "A shell's centre is the mean energy of the middle 80% of its filled states, over all its element's atoms, and its marks are the means around their 10% and 90% points. Its count includes its share of the bonds, so a formally empty shell has one too.", "Energies are from the Fermi level, and states are counted down to −12 eV, or −17 for Ga 4s and Ga 4p. A shell may have gaps between its marks, so its centre is a mean and needn't be a level. Weight in a distant band can pull a mark far out, and the centre too.", "Densities of states are of both spins, and are converged to about 5%, except beside narrow peaks and in dips. Those at the Fermi level are averaged over about 0.1 eV, so beside a steep edge they take in its tail.", "The rest of the states lies in shells that aren't named, such as most elements' outer s, or in no orbital, as between the atoms. Most metals' empty p shells aren't projected on, so their neighbours' counts and shares take in part of that weight.", "The empty d shell of Sr is projected on for the shares, and not for the counts.", "The d shell of Sr is wide enough to take in part of the neighbours' states, so its weight at the Fermi level can be too high.", "These states are calculated without spin–orbit coupling, which would split Pt 5d."], "values": {"filled_shells": {"Pt 5d": {"electrons_per_atom": 9.4, "centre_eV": -2.91, "lower_mark_eV": -4.0, "upper_mark_eV": -1.6}, "Ga 4s": {"electrons_per_atom": 1.5, "centre_eV": -6.41, "lower_mark_eV": -8.4, "upper_mark_eV": -1.1}, "Ga 4p": {"electrons_per_atom": 2.2, "centre_eV": -3.26, "lower_mark_eV": -5.3, "upper_mark_eV": -0.5}}, "states_at_the_fermi_level_per_eV_per_atom": 0.37, "mean_states_per_eV_per_atom_in_ranges_from_the_fermi_level": {"−1.5 to 0 eV": 0.44, "−0.3 to 0 eV": 0.31, "0 to 0.3 eV": 0.37, "0 to 1.5 eV": 0.53}, "shares_at_the_fermi_level_percent": {"Sr 4d": 30, "Pt 5d": 21, "Ga 4p": 20, "Ga 4s": 3, "the rest": 26}, "states_at_the_fermi_level_per_eV_per_atom_of_its_element": {"Sr 4d": 0.26, "Pt 5d": 0.18, "Ga 4s": 0.065, "Ga 4p": 0.51}}, "structure": {"cell": {"a": 11.182, "b": 4.419, "c": 15.127, "beta": 111.49}, "sites": [["Sr", "4i", 0.0234, 0, 0.3804], ["Sr", "4i", 0.1017, 0, 0.9239], ["Sr", "4i", 0.2501, 0, 0.229], ["Pt", "4i", 0.3608, 0, 0.459], ["Pt", "4i", 0.3903, 0, 0.9201], ["Pt", "4i", 0.4365, 0, 0.7546], ["Ga", "4i", 0.2598, 0, 0.5909]], "relaxed_in": "r²SCAN", "starting_structure": "a calculated one from the Alexandria database"}, "ground_state": {"method": "r²SCAN", "program": "our DFT code", "energy_above_hull_meV_per_atom": 34, "magnetic_order": "none"}, "notes_on_the_results": {"notes": ["Within 1.5 eV of the Fermi level the density of states, per eV and atom and averaged over about 0.1 eV, is highest (0.71) at −1.15 eV. Within 1.5 eV of the Fermi level it is lowest (0.28) at −0.25 eV."]}, "run_times": {"this_property": ["Our DFT code, r²SCAN single point with density of states, 2 runs (14 atoms, 9×9×9 k-mesh, 16×16×16 k-mesh for the density of states): 4.4 to 4.6 min each on 16 vCPUs (AMD EPYC).", "Of these, the runs added for the analysis of the shells (methods run: r²SCAN) used 71 vCPU-minutes.", "Of these, the runs added for the analysis of the Fermi level (methods run: r²SCAN) used 74 vCPU-minutes.", "A calculation may also rest on runs that weren't added for it."]}}